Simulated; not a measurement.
{"formula": "Fr4TlSbCl12", "space_group": "P4/mmm", "property": "electric field gradients and quadrupole couplings", "method": {"name": "r²SCAN+rVV10", "program": "dft", "known_error": "In our tests on 74 crystals, 83 quadrupole couplings of various elements lay typically 10% from the measured ones, and within 25% four times in five, though small ones can be far off."}, "notes": ["The gradients are for atoms at rest. Vzz is the tensor's principal value of largest size. A coupling is the size of eQVzz/h, for the isotope's tabulated quadrupole moment Q (Stone, IAEA, INDC(NDS)-0833, 2021). A site's number counts its element's sites in the structure's order.", "Spin–orbit coupling is left out, which can move the gradients at and beside Tl and Sb. In our tests it moved some heavy elements' by next to nothing, and Bi's in Bi₂Se₃ by over half.", "We haven't compared a gradient at Fr and Tl with measurement, so the known error doesn't cover it.", "The remaining notes are on the crystal's structure and ground state.", "Nearly all the compounds of Fr from which the hull is built are copies of like elements' compounds, so a missing competing phase is likelier than usual.", "The gap of a halide in r²SCAN+rVV10 is typically 25 to 35% too narrow, by our tests."], "structure": {"cell": {"a": 7.421, "c": 10.357}, "sites": [["Fr", "4i", 0, 0.5, 0.232], ["Tl", "1a", 0, 0, 0], ["Sb", "1d", 0.5, 0.5, 0.5], ["Cl", "2g", 0, 0, 0.2545], ["Cl", "2h", 0.5, 0.5, 0.2689], ["Cl", "4j", 0.2479, 0.2479, 0], ["Cl", "4k", 0.2714, 0.2714, 0.5]], "relaxed_in": "r²SCAN+rVV10", "starting_structure": "a guess, made by putting other elements into another crystal's structure, with its cell estimated from like compounds, by learned potentials and a fit to DFT's volumes"}, "values": {"sites": {"Fr": {"Vzz_1e21_V_per_m2": -5.84, "asymmetry": 0.35}, "Tl": {"Vzz_1e21_V_per_m2": 3.4, "asymmetry": 0.0}, "Sb": {"Vzz_1e21_V_per_m2": -0.83, "asymmetry": 0.0, "isotope": "121Sb", "quadrupole_coupling_size_MHz": 11.0, "highest_NQR_line_MHz": 3.29}, "Cl1": {"Vzz_1e21_V_per_m2": 12.0, "asymmetry": 0.0, "Vzz_axis": "along c (towards a neighbouring Tl)", "isotope": "35Cl", "quadrupole_coupling_size_MHz": 23.6, "highest_NQR_line_MHz": 11.8}, "Cl2": {"Vzz_1e21_V_per_m2": 24.2, "asymmetry": 0.0, "Vzz_axis": "along c (towards a neighbouring Sb)", "isotope": "35Cl", "quadrupole_coupling_size_MHz": 47.8, "highest_NQR_line_MHz": 23.9}, "Cl3": {"Vzz_1e21_V_per_m2": 12.5, "asymmetry": 0.04, "Vzz_axis": "at right angles to c (towards a neighbouring Tl)", "isotope": "35Cl", "quadrupole_coupling_size_MHz": 24.7, "highest_NQR_line_MHz": 12.4}, "Cl4": {"Vzz_1e21_V_per_m2": 23.8, "asymmetry": 0.03, "Vzz_axis": "at right angles to c (towards a neighbouring Sb)", "isotope": "35Cl", "quadrupole_coupling_size_MHz": 47.1, "highest_NQR_line_MHz": 23.6}}}, "ground_state": {"method": "r²SCAN+rVV10", "program": "dft", "energy_above_hull_meV_per_atom": 0, "magnetic_order": "none"}, "notes_on_the_results": {"notes": ["By Löwdin's projections, Cl2's p orbital along the axis of Vzz holds 1.51 electrons, and the two across it 1.94 each on average; Cl3's p orbital along the axis of Vzz holds 1.70 electrons, and the two across it 1.94 each on average; Cl4's p orbital along the axis of Vzz holds 1.52 electrons, and the two across it 1.94 each on average. These counts move charge from anions to cations, so they compare only between sites with like neighbours, and to about 0.03 electron. In our tests such counts followed large changes of a gradient, but not always those of about 10%."]}, "run_times": {"this_property": ["r²SCAN+rVV10 single point with electric field gradients (18 atoms, 64 k-points): 58 s on 4 vCPUs (Intel Xeon).", "r²SCAN+rVV10 single point (18 atoms, 64 k-points): 92 s on 4 vCPUs (Intel Xeon).", "Together these used 10 vCPU-minutes."]}}